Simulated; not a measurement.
{"formula": "Y2O3", "space_group": "Pnma", "property": "band gap under pressure", "method": {"name": "r²SCAN, from cells of slightly less and more volume with the shape and atoms relaxed, at 0 K", "program": "dft", "known_error": "In our tests of r²SCAN on nine mostly stiff crystals without moments, the gap's dE/d ln V was on average 1.0 eV from the measured one and its dE/dP 7 meV per GPa, though a soft crystal's error per GPa can be many times that."}, "notes": ["The remaining notes are on the crystal's structure and ground state.", "The gap in r²SCAN is typically 20 to 30% too narrow, by our tests."], "caution": "The crystal's structure or ground state is in some doubt; see the notes after the results.", "structure": {"cell": {"a": 5.975, "b": 3.315, "c": 12.926}, "sites": [["Y", "4c", 0.1822, 0.25, 0.198], ["Y", "4c", 0.2594, 0.25, 0.9492], ["O", "4c", 0.0255, 0.25, 0.3916], ["O", "4c", 0.1287, 0.25, 0.7806], ["O", "4c", 0.3614, 0.25, 0.5631]], "relaxed_in": "r²SCAN", "starting_structure": "a calculated one from the Materials Cloud three-dimensional crystals database, as copied in the data set Massive Atomic Diversity"}, "values": {"gap_slope_with_pressure_meV_per_GPa": -14.4, "gap_slope_with_log_volume_eV": 2.2, "least_direct_gap_slope_with_log_volume_eV": 2.2, "hydrostatic_bulk_modulus_GPa": 153}, "measured": ["Measured on Y2O3 (Ia-3): bulk modulus 145 GPa.", "Measured on Y2O3 (Ia-3): bulk modulus 148.9 GPa (polycrystal, 99.7% dense, ultrasonic).", "Measured on Y2O3 (Ia-3): bulk modulus 146 GPa (powder, equation of state)."], "ground_state": {"method": "r²SCAN", "program": "dft", "energy_above_hull_meV_per_atom": 101, "band_gap_eV": 3.3, "magnetic_order": "none"}, "notes_on_the_results": {"notes": ["With 2% less and more volume (steps of 0.02 in ln V), and the shape and atoms relaxed, the pressure changes by +3.24 and −2.87 GPa, which is a bulk modulus of 153 GPa. Each 1% of volume changes a by 0.27%, b by 0.23% and c by 0.50%.", "The r²SCAN gap changes by −41 meV when squeezed and by +47 meV when stretched, so dE/d ln V is 2.20 eV and dE/dP is −14.4 meV per GPa.", "The gap stays direct, so the least direct gap has nearly the same slope.", "The remaining notes are on the crystal's structure and ground state.", "The crystal lies 101 meV per atom above another structure of this formula, a measured one (COD 1513300) in space group Ia-3."]}, "run_times": {"this_property": ["r²SCAN relaxation in a fixed cell, 6 runs (20 atoms, 160 k-points): from 13 s (3 steps) to 33 s (5 steps) on 16 vCPUs (AMD EPYC), summing to 1.8 min.", "r²SCAN single point with band energies, 3 runs (20 atoms, bands at 32 k-points): from 16 s (36 k-points) to 17 s (48 k-points) on 4 vCPUs (AMD EPYC), summing to 49 s.", "Together these used 32 vCPU-minutes."]}}